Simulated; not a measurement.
{"material": "amorphous Ti₀.₈Si₀.₂O₂ on SiGe", "family": "amorphous insulators on silicon, germanium and other cubic channels", "design": {"channel": "SiGe", "host": "Ti", "guest": "Si", "share": 0.2, "nitrogen": 0}, "what": "band alignment of amorphous Ti₀.₈Si₀.₂O₂ and SiGe(001), as the mean of 10 stacks", "method": "A stack is periodic, with two abrupt interfaces on SiGe(001), and has no native oxide, interlayer or hydrogen. No fixed charge is added. The insulator has just enough extra anions to take the electrons of the faces' cut bonds. The channel is an unstrained, ordered cell of eight atoms, and not a random alloy. The insulator was melted and quenched between the faces by the learned potential PET-MAD, with every mass set to 25 u, under restraints that keep the channel whole, its back bonds free of anions, the anions apart and the film unpolarised. Then r²SCAN relaxed it for up to about eight steps at one k-point, with the channel's inner planes held, and lined up the two sides by the potentials at their atoms. The insulator's edges are medians over 6 cells of the glass alone, which PET-MAD quenched and r²SCAN relaxed. They are from PBE0 with 1/ε∞ of exact exchange, in one snapshot of PET-MAD's zero-point and 300 K vibrations. The channel's edges are HSE06's at r²SCAN's lattice, with the valence edge raised as spin–orbit coupling raises r²SCAN's. The code is our DFT code, but for the channel's lattice and spin–orbit shift and the glass's ε∞, which are VASP's. VASP is version 6.6.1, in our patched build r9 for the channel, and our patched build r10 for the permittivity. Stacks and cells of the glass are tested by their structures, with limits of our own, and those that fail are left out of the means. A stack fails if no chain of bonds leads through its insulator, if it holds a molecule of N₂, or if it partly crystallised. A cell of the glass fails for either of the last two reasons, and also counts as partly crystallised if neighbouring cations' bond-order vectors q₆ overlap by over 0.5 on average. One with a bond between two anions is also run in r²SCAN on 2×2×2 k-points, and fails unless it has a gap of at least 0.5 eV there. Any that fail several tests are counted under only one. The method's own check against measurements was made without these tests. In 4 of the 6 cells of the glass that count, the conduction edge passes over a different number of empty levels in the snapshot than at rest, so its shift with the vibrations is partly a change of level. PET-MAD gives forces in two ways, as the gradient of its energy and by a quicker direct prediction, which needn't agree with it. The glass alone was quenched with the gradient. The stacks, and the glasses in the method's own check against measurements, were quenched with the direct forces. On average, the middles of the stacks' films are 106% as dense as the glass. The optical permittivity is from r²SCAN in VASP.", "check_against_measurements": {"summary": "This method failed its check, against internal photoemission from one group on 12 channels and photoemission from seven groups on silicon. Between channels, a change in the insulator's conduction edge over the channel's valence edge was 0.68 eV off (root mean square), where 0.5 was allowed and predicting no change gives 0.70. A change of insulator was 0.69 eV off for electrons, against 0.64, and 0.87 for holes, against 0.92. Without silica, both were about twice as far off as predicting no change. Against internal photoemission, the conduction edges of insulators other than silica lay 0.5 eV too low on silicon, on average, and 0.5 eV too high on germanium. Barriers for holes were 0.7 eV too high on average, and Al₂O₃'s and HfO₂'s on silicon 0.9 to 2.3 eV too high. Nine of the alloy channels weren't compared, SiGe among them. The channel's gap, which the barrier for electrons subtracts, is unchecked, as are the density, the permittivity and the bonds.", "properties": {}}, "caveats": ["The potential feels no long-range field, and it sets where the ions near the interface end up, and so the interface's dipole. Melting eight pairs again in r²SCAN moved their mean barriers by up to 0.7 eV, and the standard errors leave that out.", "A stack has a gap if r²SCAN gives it over 0.3 eV at its one k-point. The others are averaged in, and the mean is unsound if they are the majority.", "By our own rule, a cell is partly crystallised if its cations' strongest Bragg peak is over half a perfect crystal's. Glassy ones have 0.15 to 0.4 of it, and some lie between.", "The hybrid's gaps of these glasses can miss those of real films by about 2 eV either way. Silica's is 9.9 eV against a measured 8.9 (Afanas'ev and Stesmans, 2000)."], "percent_of_stacks_with_a_gap": 100.0, "channel_gap_ev": 0.881, "values": {"electron_barrier_ev": 0.961, "hole_barrier_ev": 3.82, "insulator_gap_ev": 5.662, "density_g_cm3": 2.712, "optical_permittivity": 3.551}, "standard_errors_of_sampling": {"electron_barrier_ev": 0.067, "hole_barrier_ev": 0.083, "insulator_gap_ev": 0.099, "density_g_cm3": 0.032, "optical_permittivity": 0.052}, "standard_deviation_between_stacks_ev": 0.146, "with_the_glass_edges_from": {"r2scan": {"electron_barrier_ev": 0.015, "hole_barrier_ev": 2.767}, "hse06": {"electron_barrier_ev": 0.54, "hole_barrier_ev": 3.455}, "dielectric_dependent_pbe0_at_rest": {"electron_barrier_ev": 1.042, "hole_barrier_ev": 4.043}}, "tests_of_the_structures": {"stacks": {"calculated": 10, "passed": 10}, "cells_of_the_glass": {"calculated": 6, "passed": 6}}, "definitions": "The barrier for holes is the channel's valence edge less the insulator's, and that for electrons is the insulator's conduction edge less the channel's. By our own rule, the glass's valence edge passes over one filled level for every 20 anions, which in oxides usually puts it 0.2 to 0.7 eV under the highest, and with nitrogen can put it further. Its conduction edge passes over up to as many empty levels that are spread over fewer than ten atoms.", "run_times": ["r²SCAN and HSE06 on the channel's crystal in our DFT code (8 atoms): 40 s on 16 vCPUs (AMD EPYC).", "melt and quench of the insulator on the channel with PET-MAD, 10 runs (224 atoms): 943 to 1,345 s each on 16 vCPUs (AMD EPYC).", "r²SCAN relaxation of the stack in our DFT code, 10 runs (224 atoms): 167 to 336 s each on 16 vCPUs (AMD EPYC).", "melt, quench and vibrations of the glass with PET-MAD, on its energy's gradient, 6 runs (105 atoms): 3,309 to 5,382 s each on 4 vCPUs (AMD EPYC, Intel Xeon).", "r²SCAN relaxation of the glass in our DFT code, 6 runs (105 atoms): 160 to 700 s each on 16 vCPUs (AMD EPYC).", "levels of the glass in our DFT code, once with HSE06 and twice with dielectric-dependent PBE0, 6 runs (105 atoms): 289 to 649 s each on 16 vCPUs (AMD EPYC, Intel Xeon)."]}